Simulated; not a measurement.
{"formula": "Cs2LaInCl6", "space_group": "P2_1/c", "property": "Bader charges", "method": {"name": "r²SCAN+rVV10, with Bader's analysis of the density", "program": "our DFT code", "known_error": "In our tests on over 100 crystals, our DFT code's and VASP's mean charges of an element differed by 0.01 e in the median, and by about 0.3 e at most, in perchlorates, where our DFT code's match a calculation with all the electrons."}, "notes": ["A Bader charge is not an oxidation state: in a salt it's usually smaller, and in an alloy it also counts how the atoms share the space.", "Our own script averages the atoms' charges, and gives any maximum of the density on a bond between two like atoms of a non-metal or metalloid to those atoms.", "The remaining notes are on the crystal's structure and ground state.", "The gap of a halide in r²SCAN+rVV10 is typically 25 to 35% too narrow, by our tests."], "values": {"mean_charges_e": {"Cs": 0.88, "La": 2.1, "In": 0.81, "Cl": -0.78}, "mean_basin_volumes_Å3": {"Cs": 39.3, "La": 20.6, "In": 29.9, "Cl": 36.8}}, "structure": {"cell": {"a": 7.533, "b": 8.418, "c": 13.458, "beta": 122.39}, "sites": [["Cs", "4e", 0.2805, 0.0776, 0.7467], ["La", "2a", 0, 0, 0], ["In", "2d", 0.5, 0, 0.5], ["Cl", "4e", 0.1524, 0.0235, 0.2386], ["Cl", "4e", 0.2143, 0.7131, 0.0439], ["Cl", "4e", 0.3474, 0.1732, 0.0393]], "relaxed_in": "r²SCAN+rVV10", "starting_structure": "a calculated one from the Alexandria database"}, "ground_state": {"method": "r²SCAN+rVV10", "program": "our DFT code", "energy_above_hull_meV_per_atom": 64, "magnetic_order": "none"}, "notes_on_the_results": {"notes": ["The basins leave out 3% of the cell, where the density is under 0.001 electrons per bohr³."]}, "run_times": {"this_property": ["Our DFT code, r²SCAN+rVV10 single point with Bader charges (20 atoms, 60 k-points): 15 s on 16 vCPUs (AMD EPYC)."]}}